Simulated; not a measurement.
{"series": "on α-cristobalite SiO₂(101) with 4.9 single silanols per nm²: first MCl₅ binds at O–H and loses Cl as HCl; and in this step H₂O replaces the grafted group's Cl with OH, releasing HCl, helped by one H₂O from the gas, which passes the proton on", "what_changes": "the central atom M", "about": "These values are gathered from the members' own records, and the series may have further members that aren't given here. A pair of members is compared in the methods that have both. The methods disagree on it if two put it in opposite orders, each by more than any stated margin, and it's otherwise too close to tell if one is within that margin. Signs are counted likewise. A percentage is null where the mean size is within the margin. Agreement between methods doesn't show that they're right.", "quantities": [{"quantity": "the barrier from the lowest earlier minimum on the surface to the saddle, in eV", "methods_and_checks": ["Plane-wave PAW DFT on slabs in the DFT code, with no zero-point terms. A learned potential proposed the structures, r²SCAN+rVV10 converged them, and any other method is a single point on those. This sort of step missed our check against measurements. Against 4 measured apparent activation energies, of silanes with silica's OH and of water with Al–CH₃, with zero-point terms added, r²SCAN+rVV10 was off by 0.27 eV on average (31% of their mean size), and too low in 2. On the same structures the error was 0.26 eV (30%) in HSE06-D3(BJ), 0.28 eV (33%) in rev-vdW-DF2, 0.48 eV (56%) in RPBE. Of 5 differences over 0.3 eV between those cases, r²SCAN+rVV10 had the right sign in 3, and was off by 0.45 eV (55%) on average. One reference was measured in supercritical CO₂, and one is our slope through two measured rates. No barrier of a metal precursor, or on a nitride, was checked. As a rough test of energies, one molecule's ligand exchanges in r²SCAN+rVV10 released this share of a whole cycle's measured heat, which includes the film's condensation: 72% for Al₂O₃. RPBE has no dispersion term, so can put a state that dispersion binds, as it does a large adsorbed molecule, far too high. The methods' agreement is therefore also counted without it. A value “on a cluster” is a hybrid's on the slab, corrected to the named method on a cluster that is cut from it, and so isn't independent of that hybrid's."], "members": [{"member": "Mo", "note": "Its own record lists a doubt. Its barrier is out of a deeper well, in which a bond has already changed. Its saddle is very loose, or another motion's.", "r²SCAN+rVV10": 0.89, "CCSD(T) on a cluster": 0.76, "HSE06-D3(BJ)": 0.93, "rev-vdW-DF2": 0.86, "RPBE": 0.84, "ωB97M-V on a cluster": 0.83}, {"member": "W", "note": "Its own record lists a doubt. Its saddle is very loose, or another motion's.", "r²SCAN+rVV10": 1.36, "HSE06-D3(BJ)": 1.41, "rev-vdW-DF2": 1.33, "RPBE": 1.29, "ωB97M-V on a cluster": 1.35}], "agreement": {"margin": 0.03, "all methods but CCSD(T) on a cluster and RPBE and ωB97M-V on a cluster": {"on_each_member's_sign": {"agree": 2, "disagree": 0}, "on_each_pair's_order": {"agree": 1, "disagree": 0}}, "all methods": {"on_each_member's_sign": {"agree": 2, "disagree": 0}, "on_each_pair's_order": {"agree": 1, "disagree": 0}}, "HSE06-D3(BJ) against r²SCAN+rVV10": {"on_each_member's_sign": {"agree": 2, "disagree": 0}, "on_each_pair's_order": {"agree": 1, "disagree": 0}, "mean_difference": 0.045, "mean_absolute_difference_as_percent_of_the_mean_size": 4.0, "mean_absolute_difference_in_changes_between_members_as_percent_of_their_mean_size": 2.1}, "rev-vdW-DF2 against r²SCAN+rVV10": {"on_each_member's_sign": {"agree": 2, "disagree": 0}, "on_each_pair's_order": {"agree": 1, "disagree": 0}, "mean_difference": -0.03, "mean_absolute_difference_as_percent_of_the_mean_size": 2.7, "mean_absolute_difference_in_changes_between_members_as_percent_of_their_mean_size": 0.0}, "RPBE against r²SCAN+rVV10": {"on_each_member's_sign": {"agree": 2, "disagree": 0}, "on_each_pair's_order": {"agree": 1, "disagree": 0}, "mean_difference": -0.06, "mean_absolute_difference_as_percent_of_the_mean_size": 5.3, "mean_absolute_difference_in_changes_between_members_as_percent_of_their_mean_size": 4.3}, "ωB97M-V on a cluster against r²SCAN+rVV10": {"on_each_member's_sign": {"agree": 2, "disagree": 0}, "on_each_pair's_order": {"agree": 1, "disagree": 0}, "mean_difference": -0.035, "mean_absolute_difference_as_percent_of_the_mean_size": 3.1, "mean_absolute_difference_in_changes_between_members_as_percent_of_their_mean_size": 10.6}}}, {"quantity": "the largest rise on the whole way from the reactants to the products, any desorption included, in eV", "methods_and_checks": ["Plane-wave PAW DFT on slabs in the DFT code, with no zero-point terms. A learned potential proposed the structures, r²SCAN+rVV10 converged them, and any other method is a single point on those. This sort of step missed our check against measurements. Against 4 measured apparent activation energies, of silanes with silica's OH and of water with Al–CH₃, with zero-point terms added, r²SCAN+rVV10 was off by 0.27 eV on average (31% of their mean size), and too low in 2. On the same structures the error was 0.26 eV (30%) in HSE06-D3(BJ), 0.28 eV (33%) in rev-vdW-DF2, 0.48 eV (56%) in RPBE. Of 5 differences over 0.3 eV between those cases, r²SCAN+rVV10 had the right sign in 3, and was off by 0.45 eV (55%) on average. One reference was measured in supercritical CO₂, and one is our slope through two measured rates. No barrier of a metal precursor, or on a nitride, was checked. As a rough test of energies, one molecule's ligand exchanges in r²SCAN+rVV10 released this share of a whole cycle's measured heat, which includes the film's condensation: 72% for Al₂O₃. RPBE has no dispersion term, so can put a state that dispersion binds, as it does a large adsorbed molecule, far too high. The methods' agreement is therefore also counted without it. A value “on a cluster” is a hybrid's on the slab, corrected to the named method on a cluster that is cut from it, and so isn't independent of that hybrid's."], "members": [{"member": "Mo", "note": "Its own record lists a doubt. Its barrier is out of a deeper well, in which a bond has already changed.", "r²SCAN+rVV10": 1.79, "CCSD(T) on a cluster": 1.54, "HSE06-D3(BJ)": 1.66, "rev-vdW-DF2": 1.59, "RPBE": 0.84, "ωB97M-V on a cluster": 1.6}, {"member": "W", "note": "Its own record lists a doubt.", "r²SCAN+rVV10": 2.27, "HSE06-D3(BJ)": 2.17, "rev-vdW-DF2": 2.08, "RPBE": 1.31, "ωB97M-V on a cluster": 2.15}], "agreement": {"margin": 0.03, "all methods but CCSD(T) on a cluster and RPBE and ωB97M-V on a cluster": {"on_each_member's_sign": {"agree": 2, "disagree": 0}, "on_each_pair's_order": {"agree": 1, "disagree": 0}}, "all methods": {"on_each_member's_sign": {"agree": 2, "disagree": 0}, "on_each_pair's_order": {"agree": 1, "disagree": 0}}, "HSE06-D3(BJ) against r²SCAN+rVV10": {"on_each_member's_sign": {"agree": 2, "disagree": 0}, "on_each_pair's_order": {"agree": 1, "disagree": 0}, "mean_difference": -0.115, "mean_absolute_difference_as_percent_of_the_mean_size": 5.7, "mean_absolute_difference_in_changes_between_members_as_percent_of_their_mean_size": 6.3}, "rev-vdW-DF2 against r²SCAN+rVV10": {"on_each_member's_sign": {"agree": 2, "disagree": 0}, "on_each_pair's_order": {"agree": 1, "disagree": 0}, "mean_difference": -0.195, "mean_absolute_difference_as_percent_of_the_mean_size": 9.6, "mean_absolute_difference_in_changes_between_members_as_percent_of_their_mean_size": 2.1}, "RPBE against r²SCAN+rVV10": {"on_each_member's_sign": {"agree": 2, "disagree": 0}, "on_each_pair's_order": {"agree": 1, "disagree": 0}, "mean_difference": -0.955, "mean_absolute_difference_as_percent_of_the_mean_size": 47.0, "mean_absolute_difference_in_changes_between_members_as_percent_of_their_mean_size": 2.1}, "ωB97M-V on a cluster against r²SCAN+rVV10": {"on_each_member's_sign": {"agree": 2, "disagree": 0}, "on_each_pair's_order": {"agree": 1, "disagree": 0}, "mean_difference": -0.155, "mean_absolute_difference_as_percent_of_the_mean_size": 7.6, "mean_absolute_difference_in_changes_between_members_as_percent_of_their_mean_size": 14.6}}}, {"quantity": "the saddle's energy from the gas, in eV", "methods_and_checks": ["Plane-wave PAW DFT on slabs in the DFT code, with no zero-point terms. A learned potential proposed the structures, r²SCAN+rVV10 converged them, and any other method is a single point on those. This sort of step missed our check against measurements. Against 4 measured apparent activation energies, of silanes with silica's OH and of water with Al–CH₃, with zero-point terms added, r²SCAN+rVV10 was off by 0.27 eV on average (31% of their mean size), and too low in 2. On the same structures the error was 0.26 eV (30%) in HSE06-D3(BJ), 0.28 eV (33%) in rev-vdW-DF2, 0.48 eV (56%) in RPBE. Of 5 differences over 0.3 eV between those cases, r²SCAN+rVV10 had the right sign in 3, and was off by 0.45 eV (55%) on average. One reference was measured in supercritical CO₂, and one is our slope through two measured rates. No barrier of a metal precursor, or on a nitride, was checked. As a rough test of energies, one molecule's ligand exchanges in r²SCAN+rVV10 released this share of a whole cycle's measured heat, which includes the film's condensation: 72% for Al₂O₃. RPBE has no dispersion term, so can put a state that dispersion binds, as it does a large adsorbed molecule, far too high. The methods' agreement is therefore also counted without it. A value “on a cluster” is a hybrid's on the slab, corrected to the named method on a cluster that is cut from it, and so isn't independent of that hybrid's."], "members": [{"member": "Mo", "note": "Its own record lists a doubt. Its barrier is out of a deeper well, in which a bond has already changed. Its saddle is very loose, or another motion's.", "r²SCAN+rVV10": -0.81, "CCSD(T) on a cluster": -0.69, "HSE06-D3(BJ)": -0.58, "rev-vdW-DF2": -0.62, "RPBE": 0.29, "ωB97M-V on a cluster": -0.71}, {"member": "W", "note": "Its own record lists a doubt. Its saddle is very loose, or another motion's.", "r²SCAN+rVV10": -0.77, "HSE06-D3(BJ)": -0.7, "rev-vdW-DF2": -0.63, "RPBE": -0.14, "ωB97M-V on a cluster": -0.72}], "agreement": {"margin": 0.03, "all methods but CCSD(T) on a cluster and RPBE and ωB97M-V on a cluster": {"on_each_member's_sign": {"agree": 2, "disagree": 0}, "on_each_pair's_order": {"agree": 0, "disagree": 1}}, "all methods": {"on_each_member's_sign": {"agree": 1, "disagree": 1}, "on_each_pair's_order": {"agree": 0, "disagree": 1}}, "HSE06-D3(BJ) against r²SCAN+rVV10": {"on_each_member's_sign": {"agree": 2, "disagree": 0}, "on_each_pair's_order": {"agree": 0, "disagree": 1}, "mean_difference": 0.15, "mean_absolute_difference_as_percent_of_the_mean_size": 19.0, "mean_absolute_difference_in_changes_between_members_as_percent_of_their_mean_size": 400.0}, "rev-vdW-DF2 against r²SCAN+rVV10": {"on_each_member's_sign": {"agree": 2, "disagree": 0}, "on_each_pair's_order": {"agree": 0, "disagree": 0, "too_close_to_tell": 1}, "mean_difference": 0.165, "mean_absolute_difference_as_percent_of_the_mean_size": 20.9, "mean_absolute_difference_in_changes_between_members_as_percent_of_their_mean_size": 125.0}, "RPBE against r²SCAN+rVV10": {"on_each_member's_sign": {"agree": 1, "disagree": 1}, "on_each_pair's_order": {"agree": 0, "disagree": 1}, "mean_difference": 0.865, "mean_absolute_difference_as_percent_of_the_mean_size": 109.5, "mean_absolute_difference_in_changes_between_members_as_percent_of_their_mean_size": 1175.0}, "ωB97M-V on a cluster against r²SCAN+rVV10": {"on_each_member's_sign": {"agree": 2, "disagree": 0}, "on_each_pair's_order": {"agree": 0, "disagree": 0, "too_close_to_tell": 1}, "mean_difference": 0.075, "mean_absolute_difference_as_percent_of_the_mean_size": 9.5, "mean_absolute_difference_in_changes_between_members_as_percent_of_their_mean_size": 125.0}}}, {"quantity": "the adsorption energy, in eV", "methods_and_checks": ["Plane-wave PAW DFT on slabs in the DFT code, with no zero-point terms. A learned potential proposed the structures, r²SCAN+rVV10 converged them, and any other method is a single point on those. This sort of step missed our check against measurements. Against 4 measured apparent activation energies, of silanes with silica's OH and of water with Al–CH₃, with zero-point terms added, r²SCAN+rVV10 was off by 0.27 eV on average (31% of their mean size), and too low in 2. On the same structures the error was 0.26 eV (30%) in HSE06-D3(BJ), 0.28 eV (33%) in rev-vdW-DF2, 0.48 eV (56%) in RPBE. Of 5 differences over 0.3 eV between those cases, r²SCAN+rVV10 had the right sign in 3, and was off by 0.45 eV (55%) on average. One reference was measured in supercritical CO₂, and one is our slope through two measured rates. No barrier of a metal precursor, or on a nitride, was checked. As a rough test of energies, one molecule's ligand exchanges in r²SCAN+rVV10 released this share of a whole cycle's measured heat, which includes the film's condensation: 72% for Al₂O₃. RPBE has no dispersion term, so can put a state that dispersion binds, as it does a large adsorbed molecule, far too high. The methods' agreement is therefore also counted without it. A value “on a cluster” is a hybrid's on the slab, corrected to the named method on a cluster that is cut from it, and so isn't independent of that hybrid's."], "members": [{"member": "Mo", "note": "Its own record lists a doubt. Its barrier is out of a deeper well, in which a bond has already changed.", "r²SCAN+rVV10": -1.52, "CCSD(T) on a cluster": -1.37, "HSE06-D3(BJ)": -1.34, "rev-vdW-DF2": -1.31, "RPBE": -0.55, "ωB97M-V on a cluster": -1.41}, {"member": "W", "note": "Its own record lists a doubt. In its adsorbed state a bond of the surface's own has already changed.", "r²SCAN+rVV10": -2.13, "HSE06-D3(BJ)": -2.1, "rev-vdW-DF2": -1.96, "RPBE": -1.43, "ωB97M-V on a cluster": -2.07}], "agreement": {"margin": 0.03, "all methods but CCSD(T) on a cluster and RPBE and ωB97M-V on a cluster": {"on_each_member's_sign": {"agree": 2, "disagree": 0}, "on_each_pair's_order": {"agree": 1, "disagree": 0}}, "all methods": {"on_each_member's_sign": {"agree": 2, "disagree": 0}, "on_each_pair's_order": {"agree": 1, "disagree": 0}}, "HSE06-D3(BJ) against r²SCAN+rVV10": {"on_each_member's_sign": {"agree": 2, "disagree": 0}, "on_each_pair's_order": {"agree": 1, "disagree": 0}, "mean_difference": 0.105, "mean_absolute_difference_as_percent_of_the_mean_size": 5.8, "mean_absolute_difference_in_changes_between_members_as_percent_of_their_mean_size": 24.6}, "rev-vdW-DF2 against r²SCAN+rVV10": {"on_each_member's_sign": {"agree": 2, "disagree": 0}, "on_each_pair's_order": {"agree": 1, "disagree": 0}, "mean_difference": 0.19, "mean_absolute_difference_as_percent_of_the_mean_size": 10.4, "mean_absolute_difference_in_changes_between_members_as_percent_of_their_mean_size": 6.6}, "RPBE against r²SCAN+rVV10": {"on_each_member's_sign": {"agree": 2, "disagree": 0}, "on_each_pair's_order": {"agree": 1, "disagree": 0}, "mean_difference": 0.835, "mean_absolute_difference_as_percent_of_the_mean_size": 45.8, "mean_absolute_difference_in_changes_between_members_as_percent_of_their_mean_size": 44.3}, "ωB97M-V on a cluster against r²SCAN+rVV10": {"on_each_member's_sign": {"agree": 2, "disagree": 0}, "on_each_pair's_order": {"agree": 1, "disagree": 0}, "mean_difference": 0.085, "mean_absolute_difference_as_percent_of_the_mean_size": 4.7, "mean_absolute_difference_in_changes_between_members_as_percent_of_their_mean_size": 8.2}}}, {"quantity": "the reaction energy, in eV", "methods_and_checks": ["Plane-wave PAW DFT on slabs in the DFT code, with no zero-point terms. A learned potential proposed the structures, r²SCAN+rVV10 converged them, and any other method is a single point on those. This sort of step missed our check against measurements. Against 4 measured apparent activation energies, of silanes with silica's OH and of water with Al–CH₃, with zero-point terms added, r²SCAN+rVV10 was off by 0.27 eV on average (31% of their mean size), and too low in 2. On the same structures the error was 0.26 eV (30%) in HSE06-D3(BJ), 0.28 eV (33%) in rev-vdW-DF2, 0.48 eV (56%) in RPBE. Of 5 differences over 0.3 eV between those cases, r²SCAN+rVV10 had the right sign in 3, and was off by 0.45 eV (55%) on average. One reference was measured in supercritical CO₂, and one is our slope through two measured rates. No barrier of a metal precursor, or on a nitride, was checked. As a rough test of energies, one molecule's ligand exchanges in r²SCAN+rVV10 released this share of a whole cycle's measured heat, which includes the film's condensation: 72% for Al₂O₃. RPBE has no dispersion term, so can put a state that dispersion binds, as it does a large adsorbed molecule, far too high. The methods' agreement is therefore also counted without it. A value “on a cluster” is a hybrid's on the slab, corrected to the named method on a cluster that is cut from it, and so isn't independent of that hybrid's."], "members": [{"member": "Mo", "note": "Its own record lists a doubt. In RPBE another of its products lies lower. Its barrier is out of a deeper well, in which a bond has already changed.", "r²SCAN+rVV10": -0.02, "HSE06-D3(BJ)": 0.06, "rev-vdW-DF2": 0.03, "RPBE": 0.14}, {"member": "W", "note": "Its own record lists a doubt. In RPBE another of its products lies lower.", "r²SCAN+rVV10": -0.11, "HSE06-D3(BJ)": -0.07, "rev-vdW-DF2": -0.09, "RPBE": -0.14}], "agreement": {"margin": 0.03, "all methods but RPBE": {"on_each_member's_sign": {"agree": 1, "disagree": 0, "too_close_to_tell": 1}, "on_each_pair's_order": {"agree": 1, "disagree": 0}}, "all methods": {"on_each_member's_sign": {"agree": 1, "disagree": 0, "too_close_to_tell": 1}, "on_each_pair's_order": {"agree": 1, "disagree": 0}}, "HSE06-D3(BJ) against r²SCAN+rVV10": {"on_each_member's_sign": {"agree": 1, "disagree": 0, "too_close_to_tell": 1}, "on_each_pair's_order": {"agree": 1, "disagree": 0}, "mean_difference": 0.06, "mean_absolute_difference_as_percent_of_the_mean_size": 92.3, "mean_absolute_difference_in_changes_between_members_as_percent_of_their_mean_size": 44.4}, "rev-vdW-DF2 against r²SCAN+rVV10": {"on_each_member's_sign": {"agree": 1, "disagree": 0, "too_close_to_tell": 1}, "on_each_pair's_order": {"agree": 1, "disagree": 0}, "mean_difference": 0.035, "mean_absolute_difference_as_percent_of_the_mean_size": 53.8, "mean_absolute_difference_in_changes_between_members_as_percent_of_their_mean_size": 33.3}, "RPBE against r²SCAN+rVV10": {"on_each_member's_sign": {"agree": 1, "disagree": 0, "too_close_to_tell": 1}, "on_each_pair's_order": {"agree": 1, "disagree": 0}, "mean_difference": 0.065, "mean_absolute_difference_as_percent_of_the_mean_size": 146.2, "mean_absolute_difference_in_changes_between_members_as_percent_of_their_mean_size": 211.1}}}]}